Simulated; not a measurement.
{"material": "W on GaAs(001)", "family": "semiconductors under one contact", "design": {"semiconductor": "GaAs", "face": "(001)", "contact": "W"}, "name": "W on GaAs(001)", "semiconductor": "GaAs", "semiconductor_face": "(001)", "contact": "W", "contact_structure": "bcc", "contact_space_group": "Im-3m", "spin": "none, so any magnetic order is left out", "terminating_element": null, "segregated_element": null, "method": "Periodic cells of alternating semiconductor and contact, each with two interfaces and its own orientation of the contact, which takes the strain. The learned potential PET-MAD chose each cell's endings and arrangement. Our DFT code then relaxed all but the semiconductor's middle in r²SCAN (PAW, 480 eV). A barrier joins r²SCAN's Fermi level to the bulk's HSE06 band edges through the electrostatic potential in that middle, with spin–orbit coupling in the valence edge. It and the interface energy are means of the cell's two interfaces. The interface energy is against the bulk semiconductor and the strained contact, whose strain energy is the learned potential's, at the chemical potentials given, and against the pure element for any added atoms. A relaxation has settled once its forces are under 0.12 eV/Å and the next step promises under 0.03 eV, or once they are under 0.35 eV/Å and two steps have gained under 0.03 eV.", "check_against_measurements": {"summary": "The calculated electron barriers were compared with 84 published values, for cleanly laid metals and a few silicides on 16 semiconductors, and their difference between two semiconductors under one contact was 0.42 eV off (root mean square), or 0.38 eV without two partly finished cases. Diamond, SiC, GaN and ZnO were then set aside, as their barriers had been 0.6 to 1.2 eV off in separate checks of changing the contact, and on the other eleven it was 0.30 eV off, against 0.58 eV for predicting none, with barriers that were 0.16 eV too low on average, and nearly 0.4 eV on ZnS, ZnTe and CdTe. The difference between two contacts on one III–V crystal was worse than predicting none, and so was that between two nitrides or other such compounds on Si or Ge. On Ge, counting a later comparison, six of the seven contacts that were calculated under 0.35 eV measure 0.49 to 0.60. The ordered alloys, InAs, GaSb, AlSb, AlP, BP, BAs, BeTe, CdSe, the polar faces of CdS, compound contacts on any of these but Si and Ge, hole barriers, interface energies and the effect of changing the face are unchecked.", "properties": {"electron barrier": {"bar": "missed, with an error in a change of 0.42 eV, against a bar of 0.40 and 1.50 for predicting no change, once two partly finished cases are counted", "least_change_taken_as_resolved": "0.45 eV"}}, "failed": {"a barrier's change between two contacts on one III–V crystal": "an error in a change of 0.22 eV, against a bar of 0.40 and 0.17 for predicting no change", "a barrier's change between two nitrides or other such compounds on Si or Ge": "an error in a change of 0.36 eV, against a bar of 0.40 and 0.26 for predicting no change"}}, "notes": ["arsenic's chemical potential is against its layers as r²SCAN relaxed them, which lie much further apart than in grey arsenic", "every interface is clean and at 0 K; the search lets the outer 3 to 4 Å of each crystal mix, which for a reactive metal can take up most or all of the contact, as that may be only 11 Å thick", "the search is short and can miss the lowest arrangement, and the barriers have no image lowering or band bending", "the k-mesh is shifted to leave out the zone's centre, so states at a band's very edge aren't sampled; a negative barrier means that the Fermi level lies in the band, and its size is rough", "VASP supplied the band edges' small steps from the k-mesh to the true extrema, and the spin–orbit shift"], "caution": "Some of these results are doubtful; see the notes after them.", "electron_barrier_eV": 0.71, "hole_barrier_eV": 0.51, "hse06_band_gap_eV": 1.23, "interface_energy_J_per_m2": 2.08, "values_are": "means over the cells", "cells_without_a_result": 0, "barrier_standard_error_eV": 0.08, "barrier_standard_error_is": "from the 0.14 eV by which such a contact's cells usually scatter", "chemical_potentials_against_the_elements_eV": {"Ga": -0.45, "As": -0.45, "W": 0.0}, "cells": [{"contact_face": "(100)", "contact_strains_percent": [0.0, 0.0], "area_angstrom2": 80.4, "formula": "As35Ga36W64", "electron_barrier_eV": 0.58, "hole_barrier_eV": 0.64, "interface_energy_J_per_m2": 2.12, "depth_of_the_deepest_atom_whose_bonding_differs_from_the_bulks_angstrom": 4.5, "k_mesh": [4, 4, 1], "largest_force_eV_per_angstrom": 0.112, "relaxation_settled": true, "thickest_mixed_layer_angstrom": 0.0, "contact_atoms": 64, "contact_atoms_over_3.6_angstrom_from_the_semiconductors": 32, "structure_from_the_learned_potential": {"lattice_angstrom": [[4.01, 8.019, 0.0], [-8.019, 4.01, 0.0], [-3.399, -2.257, 32.251]], "species": ["W", "W", "W", "W", "W", "W", "W", "W", "W", "W", "W", "W", "W", "W", "W", "W", "W", "W", "W", "W", "W", "W", "W", "W", "As", "As", "Ga", "As", "As", "As", "Ga", "Ga", "Ga", "Ga", "Ga", "Ga", "Ga", "As", "As", "As", "As", "As", "Ga", "Ga", "Ga", "Ga", "Ga", "As", "As", "As", "As", "As", "Ga", "Ga", "Ga", "Ga", "Ga", "As", "As", "As", "As", "As", "Ga", "Ga", "Ga", "Ga", "Ga", "As", "As", "As", "As", "As", "Ga", "Ga", "Ga", "Ga", "Ga", "As", "As", "As", "As", "As", "Ga", "Ga", "Ga", "Ga", "Ga", "Ga", "Ga", "As", "As", "Ga", "As", "As", "As", "W", "W", "W", "W", "W", "W", "W", "W", "W", "W", "W", "W", "W", "W", "W", "W", "W", "W", "W", "W", "W", "W", "W", "W", "W", "W", "W", "W", "W", "W", "W", "W", "W", "W", "W", "W", "W", "W", "W", "W"], "cartesian_positions_angstrom": [[-1.34, 3.95, -13.726], [1.665, 4.957, -13.71], [-2.338, 6.954, -13.702], [-5.349, 5.954, -13.7], [-0.338, 0.945, -13.694], [-4.348, 2.944, -13.688], [0.662, 7.962, -13.682], [-3.339, 9.966, -13.686], [-4.335, 7.971, -12.153], [-6.361, 3.942, -12.13], [2.672, 6.969, -12.128], [0.681, 2.956, -12.12], [-3.361, 4.938, -12.118], [-1.331, 8.97, -12.112], [-2.352, 1.925, -12.113], [-0.328, 5.976, -12.111], [-1.348, 3.923, -10.691], [1.745, 5.024, -10.608], [-2.356, 6.992, -10.587], [-5.362, 5.934, -10.554], [-0.336, 0.911, -10.515], [-3.346, 10.0, -10.494], [-4.41, 2.898, -10.516], [0.679, 7.949, -10.42], [-4.362, 7.898, -9.23], [-2.3, 2.021, -9.229], [0.663, 3.042, -9.205], [-1.415, 8.902, -9.14], [2.678, 6.985, -9.084], [-6.328, 4.007, -9.095], [-3.197, 4.984, -9.156], [-0.37, 5.84, -9.132], [0.235, 8.11, -7.345], [-7.949, 3.964, -7.099], [-3.888, 4.058, -7.035], [0.795, 3.946, -6.876], [-4.752, 8.017, -6.788], [-3.978, 1.992, -5.757], [-4.037, 6.01, -5.62], [-3.982, 10.016, -5.656], [-0.021, 1.986, -5.687], [-0.01, 6.055, -5.822], [2.005, 6.015, -4.253], [-2.005, 2.005, -4.253], [-2.005, 6.015, -4.253], [-2.005, 10.024, -4.253], [-6.015, 6.015, -4.253], [2.005, 8.019, -2.835], [-2.005, 4.01, -2.835], [-2.005, 8.019, -2.835], [-6.015, 4.01, -2.835], [2.005, 4.01, -2.835], [-4.01, 8.019, -1.418], [4.01, 8.019, -1.418], [0.0, 4.01, -1.418], [0.0, 8.019, -1.418], [-4.01, 4.01, -1.418], [-4.01, 10.024, 0.0], [0.0, 2.005, 0.0], [0.0, 6.015, 0.0], [-4.01, 2.005, 0.0], [-4.01, 6.015, 0.0], [-2.005, 6.015, 1.418], [-2.005, 10.024, 1.418], [-6.015, 6.015, 1.418], [2.005, 6.015, 1.418], [-2.005, 2.005, 1.418], [-2.005, 8.019, 2.835], [-6.015, 4.01, 2.835], [2.005, 4.01, 2.835], [2.005, 8.019, 2.835], [-2.005, 4.01, 2.835], [0.0, 4.01, 4.253], [0.0, 8.019, 4.253], [-4.01, 4.01, 4.253], [-4.01, 8.019, 4.253], [0.0, 0.0, 4.253], [0.005, 6.015, 5.746], [-4.043, 1.999, 5.662], [-4.06, 6.038, 5.676], [-3.96, 10.022, 5.773], [0.04, 1.982, 5.66], [-1.989, 2.136, 6.885], [-2.091, 6.723, 6.908], [-1.968, 9.249, 7.122], [-6.039, 6.144, 7.147], [2.082, 6.374, 7.22], [0.278, 6.77, 9.203], [-0.645, 9.69, 9.245], [1.276, 3.655, 9.197], [-5.748, 4.695, 9.215], [-1.837, 2.723, 9.196], [-2.589, 5.691, 9.237], [3.152, 7.787, 9.27], [-3.681, 8.684, 9.358], [-4.724, 6.674, 10.601], [2.299, 5.646, 10.607], [-2.776, 10.769, 10.619], [0.318, 1.689, 10.646], [-3.781, 3.779, 10.661], [-0.685, 4.673, 10.663], [-1.751, 7.674, 10.754], [1.285, 8.698, 10.768], [0.294, 6.689, 12.213], [-0.752, 9.732, 12.215], [-1.73, 2.698, 12.218], [-3.743, 8.713, 12.224], [3.292, 7.696, 12.24], [1.293, 3.689, 12.24], [-5.745, 4.708, 12.246], [-2.724, 5.701, 12.254], [-4.738, 6.707, 13.797], [2.28, 5.7, 13.8], [-2.735, 10.711, 13.8], [0.271, 1.692, 13.804], [-3.735, 3.693, 13.808], [-0.725, 4.695, 13.809], [-1.728, 7.708, 13.826], [1.272, 8.711, 13.829], [-5.741, 4.699, 15.386], [-0.729, 9.71, 15.377], [-1.731, 2.695, 15.379], [3.28, 7.706, 15.384], [-3.736, 8.709, 15.386], [-2.732, 5.702, 15.388], [0.274, 6.703, 15.379], [1.277, 3.698, 15.39], [0.275, 1.692, 16.971], [-2.734, 10.714, 16.978], [-3.736, 3.699, 16.978], [1.276, 8.709, 16.981], [2.28, 5.702, 16.973], [-4.737, 6.704, 16.974], [-1.732, 7.707, 16.98], [-0.728, 4.702, 16.974]]}, "structure_relaxed_in_r2scan": {"lattice_angstrom": [[4.01, 8.019, 0.0], [-8.019, 4.01, 0.0], [-3.431, -2.254, 32.233]], "species": ["W", "W", "W", "W", "W", "W", "W", "W", "W", "W", "W", "W", "W", "W", "W", "W", "W", "W", "W", "W", "W", "W", "W", "W", "As", "As", "Ga", "As", "As", "As", "Ga", "Ga", "Ga", "Ga", "Ga", "Ga", "Ga", "As", "As", "As", "As", "As", "Ga", "Ga", "Ga", "Ga", "Ga", "As", "As", "As", "As", "As", "Ga", "Ga", "Ga", "Ga", "Ga", "As", "As", "As", "As", "As", "Ga", "Ga", "Ga", "Ga", "Ga", "As", "As", "As", "As", "As", "Ga", "Ga", "Ga", "Ga", "Ga", "As", "As", "As", "As", "As", "Ga", "Ga", "Ga", "Ga", "Ga", "Ga", "Ga", "As", "As", "Ga", "As", "As", "As", "W", "W", "W", "W", "W", "W", "W", "W", "W", "W", "W", "W", "W", "W", "W", "W", "W", "W", "W", "W", "W", "W", "W", "W", "W", "W", "W", "W", "W", "W", "W", "W", "W", "W", "W", "W", "W", "W", "W", "W"], "cartesian_positions_angstrom": [[-1.375, 3.974, -13.766], [1.63, 4.981, -13.757], [-2.373, 6.984, -13.742], [-5.377, 5.984, -13.758], [-0.377, 0.97, -13.734], [-4.376, 2.972, -13.736], [0.63, 7.99, -13.718], [-3.374, 9.99, -13.721], [-4.377, 7.994, -12.151], [-6.386, 3.966, -12.158], [2.634, 6.995, -12.139], [0.65, 2.979, -12.125], [-3.389, 4.979, -12.131], [-1.36, 8.998, -12.105], [-2.392, 1.943, -12.109], [-0.359, 6.007, -12.144], [-1.385, 3.954, -10.754], [1.691, 5.05, -10.673], [-2.379, 7.038, -10.638], [-5.412, 5.938, -10.649], [-0.375, 0.908, -10.572], [-3.397, 10.06, -10.536], [-4.421, 2.928, -10.584], [0.647, 7.965, -10.334], [-4.414, 7.894, -9.235], [-2.279, 2.086, -9.195], [0.6, 3.065, -9.155], [-1.46, 9.001, -9.137], [2.68, 7.016, -9.058], [-6.371, 4.057, -9.059], [-3.22, 5.014, -9.136], [-0.45, 5.824, -9.237], [0.327, 8.007, -7.439], [-7.985, 3.992, -7.085], [-3.905, 4.046, -7.029], [0.768, 3.902, -6.859], [-4.777, 8.03, -6.772], [-3.981, 1.946, -5.768], [-4.028, 6.023, -5.607], [-3.976, 10.028, -5.652], [-0.013, 1.953, -5.624], [-0.0, 6.032, -5.818], [2.005, 6.015, -4.253], [-2.005, 2.005, -4.253], [-2.005, 6.015, -4.253], [-2.005, 10.024, -4.253], [-6.015, 6.015, -4.253], [2.005, 8.019, -2.835], [-2.005, 4.01, -2.835], [-2.005, 8.019, -2.835], [-6.015, 4.01, -2.835], [2.005, 4.01, -2.835], [-4.01, 8.019, -1.418], [4.01, 8.019, -1.418], [0.0, 4.01, -1.418], [0.0, 8.019, -1.418], [-4.01, 4.01, -1.418], [-4.01, 10.024, 0.0], [0.0, 2.005, 0.0], [0.0, 6.015, 0.0], [-4.01, 2.005, 0.0], [-4.01, 6.015, 0.0], [-2.005, 6.015, 1.418], [-2.005, 10.024, 1.418], [-6.015, 6.015, 1.418], [2.005, 6.015, 1.418], [-2.005, 2.005, 1.418], [-2.005, 8.019, 2.835], [-6.015, 4.01, 2.835], [2.005, 4.01, 2.835], [2.005, 8.019, 2.835], [-2.005, 4.01, 2.835], [0.0, 4.01, 4.253], [0.0, 8.019, 4.253], [-4.01, 4.01, 4.253], [-4.01, 8.019, 4.253], [0.0, 0.0, 4.253], [0.071, 6.013, 5.797], [-3.997, 2.011, 5.613], [-3.99, 6.028, 5.656], [-3.982, 10.011, 5.784], [0.087, 1.987, 5.638], [-1.947, 2.255, 6.886], [-2.02, 6.781, 6.946], [-1.92, 9.36, 7.072], [-5.962, 6.166, 7.124], [2.1, 5.913, 7.447], [0.092, 6.881, 9.223], [-0.698, 9.713, 9.197], [1.18, 3.64, 9.116], [-5.791, 4.7, 9.191], [-1.906, 2.729, 9.216], [-2.667, 5.695, 9.217], [3.123, 7.905, 9.171], [-3.766, 8.686, 9.246], [-4.821, 6.732, 10.581], [2.162, 5.703, 10.372], [-2.87, 10.747, 10.626], [0.276, 1.728, 10.675], [-3.86, 3.796, 10.721], [-0.753, 4.73, 10.704], [-1.868, 7.726, 10.772], [1.218, 8.726, 10.754], [0.208, 6.726, 12.185], [-0.82, 9.758, 12.179], [-1.795, 2.732, 12.182], [-3.839, 8.75, 12.164], [3.219, 7.718, 12.169], [1.218, 3.741, 12.196], [-5.824, 4.73, 12.206], [-2.804, 5.728, 12.208], [-4.813, 6.741, 13.782], [2.21, 5.735, 13.767], [-2.814, 10.741, 13.796], [0.201, 1.724, 13.792], [-3.801, 3.727, 13.813], [-0.798, 4.735, 13.81], [-1.804, 7.739, 13.816], [1.203, 8.744, 13.814], [-5.811, 4.73, 15.333], [-0.799, 9.743, 15.327], [-1.793, 2.724, 15.33], [3.213, 7.74, 15.324], [-3.806, 8.742, 15.335], [-2.8, 5.737, 15.341], [0.211, 6.738, 15.337], [1.213, 3.731, 15.342], [0.213, 1.725, 16.949], [-2.798, 10.745, 16.953], [-3.802, 3.731, 16.956], [1.21, 8.742, 16.963], [2.214, 5.733, 16.946], [-4.804, 6.735, 16.957], [-1.798, 7.738, 16.964], [-0.793, 4.732, 16.959]]}}, {"contact_face": "(110)", "contact_strains_percent": [3.3, -2.6], "area_angstrom2": 64.3, "formula": "As33Ga29W54", "electron_barrier_eV": 0.75, "hole_barrier_eV": 0.48, "interface_energy_J_per_m2": 2.16, "rough_electron_barriers_at_the_semiconductors_upper_and_lower_faces_from_the_field_in_its_middle_eV": [0.81, 0.68], "k_mesh": [4, 4, 1], "largest_force_eV_per_angstrom": 0.094, "relaxation_settled": true, "thickest_mixed_layer_angstrom": 0.0, "contact_atoms": 54, "contact_atoms_over_3.6_angstrom_from_the_semiconductors": 36, "structure_from_the_learned_potential": {"lattice_angstrom": [[8.019, 0.0, 0.0], [0.0, 8.019, 0.0], [2.583, -2.346, 35.584]], "species": ["W", "W", "W", "W", "W", "W", "W", "W", "W", "W", "W", "W", "W", "W", "W", "W", "W", "W", "As", "As", "As", "As", "As", "Ga", "Ga", "Ga", "Ga", "As", "As", "As", "As", "Ga", "Ga", "Ga", "Ga", "As", "As", "As", "As", "Ga", "Ga", "Ga", "Ga", "As", "As", "As", "As", "Ga", "Ga", "Ga", "Ga", "As", "As", "As", "As", "Ga", "Ga", "Ga", "Ga", "As", "As", "As", "As", "Ga", "Ga", "Ga", "Ga", "As", "As", "As", "As", "Ga", "Ga", "Ga", "Ga", "As", "Ga", "As", "As", "As", "W", "W", "W", "W", "W", "W", "W", "W", "W", "W", "W", "W", "W", "W", "W", "W", "W", "W", "W", "W", "W", "W", "W", "W", "W", "W", "W", "W", "W", "W", "W", "W", "W", "W", "W", "W"], "cartesian_positions_angstrom": [[5.827, 0.757, -15.749], [3.137, 7.883, -15.738], [3.09, 2.58, -15.743], [5.754, 3.441, -15.733], [0.409, 4.328, -15.705], [0.429, 1.632, -15.692], [5.797, 6.114, -15.684], [0.474, 6.979, -15.674], [3.111, 5.232, -15.667], [4.434, 1.66, -13.626], [1.864, 0.75, -13.546], [1.714, 3.435, -13.525], [7.096, 5.158, -13.511], [4.49, 7.06, -13.51], [7.025, 2.565, -13.484], [1.789, 6.103, -13.426], [7.243, 7.857, -13.38], [4.399, 4.371, -13.37], [3.25, 2.681, -11.667], [0.515, 1.758, -11.661], [5.662, 0.768, -11.645], [7.889, 6.258, -11.37], [4.106, 5.981, -11.269], [6.009, 3.761, -11.249], [1.976, 6.088, -10.039], [1.947, 2.016, -9.638], [6.002, 6.163, -9.514], [6.009, 3.884, -8.674], [6.064, 0.306, -8.52], [1.923, 4.131, -8.506], [2.052, 7.96, -8.437], [4.002, 3.996, -7.15], [7.954, 3.993, -7.093], [7.962, 7.995, -7.066], [4.143, 8.007, -7.07], [4.026, 5.987, -5.689], [4.006, 2.011, -5.685], [8.005, 5.992, -5.667], [8.023, 1.996, -5.668], [6.015, 2.005, -4.253], [6.015, 6.015, -4.253], [2.005, 2.005, -4.253], [2.005, 6.015, -4.253], [6.015, 4.01, -2.835], [6.015, 0.0, -2.835], [2.005, 4.01, -2.835], [2.005, 0.0, -2.835], [0.0, 0.0, -1.418], [0.0, 4.01, -1.418], [4.01, 0.0, -1.418], [4.01, 4.01, -1.418], [0.0, 2.005, 0.0], [0.0, 6.015, 0.0], [4.01, 2.005, 0.0], [4.01, 6.015, 0.0], [2.005, 6.015, 1.418], [2.005, 2.005, 1.418], [6.015, 6.015, 1.418], [6.015, 2.005, 1.418], [2.005, 0.0, 2.835], [2.005, 4.01, 2.835], [6.015, 0.0, 2.835], [6.015, 4.01, 2.835], [4.01, 4.01, 4.253], [4.01, 0.0, 4.253], [8.019, 4.01, 4.253], [8.019, 0.0, 4.253], [4.126, 6.042, 5.802], [3.902, 2.027, 5.63], [8.125, 6.013, 5.653], [7.87, 1.96, 5.689], [2.06, 6.855, 6.904], [1.892, 1.372, 6.894], [6.235, 5.966, 7.195], [5.816, 2.108, 7.151], [6.562, 3.956, 8.772], [1.739, 2.668, 8.893], [7.075, 7.516, 9.069], [1.854, 5.634, 9.074], [4.33, 1.062, 9.12], [0.318, 3.8, 10.793], [5.725, 5.527, 10.881], [3.062, 7.313, 10.911], [5.633, 2.861, 10.943], [0.34, 1.117, 10.942], [0.379, 6.476, 10.972], [3.088, 4.629, 11.004], [5.691, 0.189, 11.047], [3.01, 1.988, 11.073], [7.034, 4.662, 13.109], [7.053, 1.993, 13.132], [1.682, 0.197, 13.149], [4.37, 6.441, 13.152], [1.707, 5.527, 13.159], [4.396, 3.762, 13.19], [1.663, 2.889, 13.192], [7.04, 7.321, 13.21], [4.345, 1.095, 13.231], [5.702, 0.202, 15.406], [3.022, 7.323, 15.402], [0.355, 6.436, 15.396], [5.707, 2.882, 15.404], [3.018, 1.983, 15.412], [0.353, 1.094, 15.404], [5.7, 5.544, 15.399], [3.029, 4.659, 15.404], [0.349, 3.764, 15.396], [4.354, 1.092, 17.649], [1.687, 0.202, 17.635], [7.036, 7.328, 17.625], [4.36, 3.763, 17.653], [1.688, 2.875, 17.651], [7.033, 1.988, 17.644], [4.36, 6.435, 17.639], [1.693, 5.543, 17.642], [7.036, 4.654, 17.642]]}, "structure_relaxed_in_r2scan": {"lattice_angstrom": [[8.019, 0.0, 0.0], [0.0, 8.019, 0.0], [2.67, -2.308, 35.622]], "species": ["W", "W", "W", "W", "W", "W", "W", "W", "W", "W", "W", "W", "W", "W", "W", "W", "W", "W", "As", "As", "As", "As", "As", "Ga", "Ga", "Ga", "Ga", "As", "As", "As", "As", "Ga", "Ga", "Ga", "Ga", "As", "As", "As", "As", "Ga", "Ga", "Ga", "Ga", "As", "As", "As", "As", "Ga", "Ga", "Ga", "Ga", "As", "As", "As", "As", "Ga", "Ga", "Ga", "Ga", "As", "As", "As", "As", "Ga", "Ga", "Ga", "Ga", "As", "As", "As", "As", "Ga", "Ga", "Ga", "Ga", "As", "Ga", "As", "As", "As", "W", "W", "W", "W", "W", "W", "W", "W", "W", "W", "W", "W", "W", "W", "W", "W", "W", "W", "W", "W", "W", "W", "W", "W", "W", "W", "W", "W", "W", "W", "W", "W", "W", "W", "W", "W"], "cartesian_positions_angstrom": [[5.684, 0.712, -15.769], [3.002, 7.848, -15.774], [2.965, 2.525, -15.756], [5.634, 3.387, -15.748], [0.286, 4.275, -15.756], [0.312, 1.591, -15.73], [5.671, 6.067, -15.736], [0.341, 6.942, -15.722], [2.986, 5.179, -15.736], [4.316, 1.608, -13.61], [1.691, 0.716, -13.552], [1.619, 3.405, -13.57], [6.996, 5.129, -13.563], [4.303, 6.977, -13.575], [6.965, 2.491, -13.522], [1.639, 6.066, -13.539], [7.04, 7.81, -13.458], [4.309, 4.332, -13.448], [3.154, 2.682, -11.659], [0.398, 1.723, -11.616], [5.396, 0.508, -11.635], [7.808, 6.24, -11.425], [4.148, 5.935, -11.244], [6.037, 3.673, -11.313], [1.963, 6.067, -10.113], [1.868, 2.017, -9.607], [6.016, 6.237, -9.515], [6.024, 3.938, -8.706], [6.075, 0.376, -8.508], [1.914, 4.146, -8.498], [2.034, 7.933, -8.456], [4.014, 3.999, -7.178], [7.951, 3.992, -7.094], [7.958, 7.991, -7.06], [4.14, 8.01, -7.09], [4.026, 5.991, -5.698], [4.0, 2.013, -5.694], [8.003, 5.991, -5.66], [8.028, 1.994, -5.665], [6.015, 2.005, -4.253], [6.015, 6.015, -4.253], [2.005, 2.005, -4.253], [2.005, 6.015, -4.253], [6.015, 4.01, -2.835], [6.015, 0.0, -2.835], [2.005, 4.01, -2.835], [2.005, 0.0, -2.835], [0.0, 0.0, -1.418], [0.0, 4.01, -1.418], [4.01, 0.0, -1.418], [4.01, 4.01, -1.418], [0.0, 2.005, 0.0], [0.0, 6.015, 0.0], [4.01, 2.005, 0.0], [4.01, 6.015, 0.0], [2.005, 6.015, 1.418], [2.005, 2.005, 1.418], [6.015, 6.015, 1.418], [6.015, 2.005, 1.418], [2.005, 0.0, 2.835], [2.005, 4.01, 2.835], [6.015, 0.0, 2.835], [6.015, 4.01, 2.835], [4.01, 4.01, 4.253], [4.01, 0.0, 4.253], [8.019, 4.01, 4.253], [8.019, 0.0, 4.253], [4.106, 6.044, 5.801], [3.925, 2.028, 5.634], [8.124, 6.011, 5.661], [7.875, 1.967, 5.661], [2.061, 6.918, 6.929], [1.892, 1.443, 6.918], [6.228, 5.97, 7.211], [5.845, 2.11, 7.174], [6.54, 3.928, 8.794], [1.72, 2.75, 8.914], [7.053, 7.563, 9.041], [1.807, 5.609, 9.065], [4.225, 0.988, 9.114], [0.243, 3.774, 10.834], [5.654, 5.529, 10.917], [2.995, 7.311, 10.931], [5.578, 2.863, 10.955], [0.303, 1.11, 10.951], [0.316, 6.472, 10.976], [3.034, 4.633, 11.016], [5.659, 0.182, 11.044], [2.972, 1.972, 11.082], [6.982, 4.656, 13.129], [6.997, 1.982, 13.145], [1.629, 0.186, 13.166], [4.321, 6.432, 13.166], [1.653, 5.523, 13.168], [4.339, 3.75, 13.2], [1.618, 2.88, 13.196], [6.986, 7.317, 13.206], [4.297, 1.084, 13.226], [5.66, 0.192, 15.414], [2.97, 7.316, 15.405], [0.305, 6.421, 15.409], [5.658, 2.868, 15.408], [2.972, 1.975, 15.409], [0.304, 1.084, 15.411], [5.652, 5.537, 15.41], [2.979, 4.652, 15.41], [0.301, 3.755, 15.407], [4.306, 1.082, 17.648], [1.641, 0.196, 17.639], [6.989, 7.318, 17.638], [4.311, 3.752, 17.645], [1.643, 2.871, 17.649], [6.991, 1.976, 17.652], [4.317, 6.431, 17.64], [1.648, 5.54, 17.646], [6.991, 4.643, 17.649]]}}, {"contact_face": "(211)", "contact_strains_percent": [3.3, -5.1], "area_angstrom2": 48.2, "formula": "As27Ga24W38", "electron_barrier_eV": 0.81, "hole_barrier_eV": 0.42, "interface_energy_J_per_m2": 1.97, "rough_electron_barriers_at_the_semiconductors_upper_and_lower_faces_from_the_field_in_its_middle_eV": [0.88, 0.73], "k_mesh": [6, 4, 1], "largest_force_eV_per_angstrom": 0.042, "relaxation_settled": true, "thickest_mixed_layer_angstrom": 0.2, "contact_atoms": 38, "contact_atoms_over_3.6_angstrom_from_the_semiconductors": 20, "structure_from_the_learned_potential": {"lattice_angstrom": [[4.01, 4.01, 0.0], [-8.019, 4.01, 0.0], [-0.731, 1.456, 36.601]], "species": ["W", "W", "W", "W", "W", "W", "W", "W", "W", "As", "W", "W", "As", "As", "Ga", "Ga", "Ga", "As", "As", "As", "Ga", "Ga", "Ga", "As", "As", "As", "Ga", "Ga", "Ga", "As", "As", "As", "Ga", "Ga", "Ga", "As", "As", "As", "Ga", "Ga", "Ga", "As", "As", "As", "Ga", "Ga", "Ga", "As", "As", "As", "Ga", "Ga", "Ga", "As", "As", "As", "Ga", "Ga", "Ga", "As", "As", "W", "W", "W", "As", "W", "W", "W", "W", "W", "W", "W", "W", "W", "W", "W", "W", "W", "W", "W", "W", "W", "W", "W", "W", "W", "W", "W", "W"], "cartesian_positions_angstrom": [[-2.211, 2.154, -15.084], [-0.173, 4.17, -15.052], [-3.214, 7.152, -14.947], [-5.2, 5.153, -14.937], [-0.05, 1.417, -13.783], [-2.953, 4.289, -13.725], [1.991, 3.341, -13.645], [-1.054, 6.306, -13.627], [-2.558, 1.687, -12.471], [-0.498, 3.831, -12.435], [-6.028, 4.525, -12.444], [-3.932, 6.264, -12.229], [-3.953, 3.57, -11.429], [-0.374, 0.614, -11.369], [-5.608, 6.015, -10.038], [-2.512, 6.196, -10.005], [-2.096, 1.968, -9.859], [-1.956, 4.098, -8.603], [-5.986, 4.061, -8.491], [1.963, 3.943, -8.49], [-3.954, 3.986, -7.116], [0.005, 0.022, -7.091], [-0.028, 3.996, -7.08], [-4.001, 6.006, -5.692], [-0.016, 2.004, -5.66], [-3.999, 1.999, -5.677], [-2.005, 2.005, -4.253], [-2.005, 6.015, -4.253], [-6.015, 6.015, -4.253], [-2.005, 4.01, -2.835], [-6.015, 4.01, -2.835], [2.005, 4.01, -2.835], [0.0, 0.0, -1.418], [0.0, 4.01, -1.418], [-4.01, 4.01, -1.418], [0.0, 2.005, 0.0], [0.0, 6.015, 0.0], [-4.01, 6.015, 0.0], [-2.005, 6.015, 1.418], [2.005, 2.005, 1.418], [-2.005, 2.005, 1.418], [-6.015, 4.01, 2.835], [2.005, 4.01, 2.835], [-2.005, 4.01, 2.835], [0.0, 4.01, 4.253], [-4.01, 4.01, 4.253], [0.0, 0.0, 4.253], [0.025, 5.995, 5.657], [-4.006, 6.025, 5.685], [-0.038, 2.014, 5.677], [1.964, 2.038, 7.07], [-1.954, 6.02, 7.073], [-2.027, 1.996, 7.145], [-5.924, 4.043, 8.432], [-2.063, 4.02, 8.537], [2.013, 3.995, 8.596], [-3.88, 7.5, 9.832], [-0.07, 3.972, 9.959], [-3.99, 4.548, 10.073], [-1.02, 6.142, 11.156], [0.938, 1.301, 11.457], [-3.237, 6.418, 12.344], [-0.192, 3.384, 12.553], [-5.0, 4.391, 12.558], [-2.239, 1.246, 12.592], [2.072, 2.63, 13.725], [-0.914, 5.636, 13.744], [0.04, 0.583, 13.779], [-2.831, 3.597, 13.803], [-3.742, 5.787, 15.04], [-5.777, 3.776, 15.055], [1.254, 4.786, 15.115], [-0.726, 2.794, 15.132], [-3.59, 2.947, 16.362], [1.429, 1.939, 16.355], [-1.586, 4.965, 16.379], [3.421, 3.938, 16.383], [-4.432, 5.123, 17.663], [0.591, 4.113, 17.704], [-2.423, 7.133, 17.681], [-1.409, 2.106, 17.69], [2.76, 3.269, 19.003], [-4.255, 2.289, 18.965], [0.752, 1.27, 19.014], [-2.262, 4.286, 18.967], [-2.078, 1.43, 20.319], [-5.114, 4.454, 20.329], [-0.073, 3.454, 20.27], [-3.09, 6.458, 20.291]]}, "structure_relaxed_in_r2scan": {"lattice_angstrom": [[4.01, 4.01, 0.0], [-8.019, 4.01, 0.0], [-0.694, 1.456, 36.555]], "species": ["W", "W", "W", "W", "W", "W", "W", "W", "W", "As", "W", "W", "As", "As", "Ga", "Ga", "Ga", "As", "As", "As", "Ga", "Ga", "Ga", "As", "As", "As", "Ga", "Ga", "Ga", "As", "As", "As", "Ga", "Ga", "Ga", "As", "As", "As", "Ga", "Ga", "Ga", "As", "As", "As", "Ga", "Ga", "Ga", "As", "As", "As", "Ga", "Ga", "Ga", "As", "As", "As", "Ga", "Ga", "Ga", "As", "As", "W", "W", "W", "As", "W", "W", "W", "W", "W", "W", "W", "W", "W", "W", "W", "W", "W", "W", "W", "W", "W", "W", "W", "W", "W", "W", "W", "W"], "cartesian_positions_angstrom": [[-2.222, 2.179, -15.038], [-0.189, 4.174, -15.028], [-3.218, 7.174, -14.932], [-5.205, 5.174, -14.941], [-0.076, 1.412, -13.732], [-2.971, 4.314, -13.68], [1.978, 3.356, -13.648], [-1.048, 6.328, -13.626], [-2.503, 1.721, -12.403], [-0.487, 3.869, -12.4], [-5.979, 4.595, -12.464], [-3.92, 6.335, -12.229], [-3.971, 3.563, -11.38], [-0.243, 0.684, -11.233], [-5.669, 6.015, -10.059], [-2.512, 6.185, -9.993], [-2.092, 1.977, -9.803], [-1.962, 4.102, -8.575], [-5.99, 4.074, -8.485], [1.949, 3.929, -8.484], [-3.969, 3.99, -7.101], [-0.002, 0.019, -7.086], [-0.032, 3.998, -7.058], [-4.002, 6.01, -5.684], [-0.019, 2.001, -5.654], [-3.998, 2.002, -5.667], [-2.005, 2.005, -4.253], [-2.005, 6.015, -4.253], [-6.015, 6.015, -4.253], [-2.005, 4.01, -2.835], [-6.015, 4.01, -2.835], [2.005, 4.01, -2.835], [0.0, 0.0, -1.418], [0.0, 4.01, -1.418], [-4.01, 4.01, -1.418], [0.0, 2.005, 0.0], [0.0, 6.015, 0.0], [-4.01, 6.015, 0.0], [-2.005, 6.015, 1.418], [2.005, 2.005, 1.418], [-2.005, 2.005, 1.418], [-6.015, 4.01, 2.835], [2.005, 4.01, 2.835], [-2.005, 4.01, 2.835], [0.0, 4.01, 4.253], [-4.01, 4.01, 4.253], [0.0, 0.0, 4.253], [0.025, 5.994, 5.654], [-4.007, 6.022, 5.679], [-0.044, 2.017, 5.668], [1.957, 2.031, 7.049], [-1.954, 5.997, 7.066], [-2.028, 1.993, 7.136], [-5.928, 4.029, 8.407], [-2.082, 4.014, 8.558], [2.024, 3.987, 8.575], [-3.881, 7.45, 9.807], [-0.044, 3.941, 9.928], [-4.038, 4.555, 10.055], [-1.01, 6.156, 11.115], [0.926, 1.264, 11.393], [-3.211, 6.434, 12.343], [-0.165, 3.421, 12.518], [-5.002, 4.421, 12.531], [-2.25, 1.255, 12.525], [2.091, 2.644, 13.695], [-0.902, 5.646, 13.72], [0.048, 0.591, 13.745], [-2.822, 3.608, 13.769], [-3.718, 5.792, 15.038], [-5.766, 3.798, 15.039], [1.28, 4.801, 15.084], [-0.723, 2.805, 15.101], [-3.573, 2.964, 16.34], [1.449, 1.956, 16.335], [-1.557, 4.981, 16.361], [3.445, 3.952, 16.356], [-4.406, 5.136, 17.639], [0.613, 4.134, 17.667], [-2.399, 7.15, 17.664], [-1.391, 2.125, 17.667], [2.78, 3.29, 18.972], [-4.23, 2.302, 18.959], [0.774, 1.289, 18.984], [-2.24, 4.299, 18.942], [-2.061, 1.448, 20.293], [-5.089, 4.465, 20.298], [-0.056, 3.465, 20.256], [-3.075, 6.471, 20.271]]}}], "notes_on_the_results": {"notes": ["in cells 2 and 3 the two interfaces together are rich in the semiconductor's anions, as the search could choose among a face's endings and add atoms; a real contact with fewer to draw on could have another barrier", "the chemical potentials given are in the middle of the range that the two crystals allow; the search could add or remove atoms at those, as if from a reservoir, and the interface energy includes what that gained; had the two crystals been their only source, with pure elements left over, the same cells would give about 2.2 J/m², or less if those elements reacted in turn", "the calculated gap is 0.2 to 0.4 eV narrower than the measured one"]}, "run_times": ["structure search with the learned potential PET-MAD, 4 runs (89 to 157 atoms): 314 to 529 s each on 16 vCPUs (Intel Xeon).", "r²SCAN relaxation in our DFT code, 3 runs (89 to 135 atoms): 324 to 577 s each on 16 vCPUs (AMD EPYC).", "r²SCAN single point in our DFT code (135 atoms): 1,395 s on 16 vCPUs (Intel Xeon).", "r²SCAN single point in our DFT code, 2 runs (89 to 116 atoms): 207 to 220 s each on 16 vCPUs (Intel Xeon)."]}